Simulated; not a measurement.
{"formula": "Ca2Sb2O2Se3", "space_group": "C2/m", "property": "large polarons", "method": {"name": "r²SCAN, by Fröhlich's model and Feynman's solution of it, from the band masses, the Born charges and the vibrations at Γ", "program": "dft", "known_error": "In our tests on six simple semiconductors and halides, the electrons' coupling lay within 20% of the value that follows from measurements in five (listed by Devreese, arXiv:cond-mat/0004497) and was half of it in CuCl (whose measured phonon we took from memory), and holes, edges of d or f bands and compounds of Pb, Bi or Po weren't tested."}, "notes": ["Spin–orbit coupling is left out. Where an edge is made of the levels of Sb or Se, other than s levels, it can change that carrier's mass severalfold, and the other values change with the mass.", "Masses are in electron masses, at the polar phonons' energy from each band edge, and α is the Fröhlich coupling. The model leaves out short-range forces, which can trap a carrier whatever its α.", "Here k is in the reciprocal vectors of the cell that is given."], "caution": "Some of these results are doubtful; see the notes after them.", "values": {"electron_frohlich_coupling": 1.43, "electron_polaron_binding_meV": 34, "electron_polaron_mass_m_e": 0.43, "hole_frohlich_coupling": 1.29, "hole_polaron_binding_meV": 30, "hole_polaron_mass_m_e": 0.35, "mean_longitudinal_polar_phonon_meV": 23}, "structure": {"cell": {"a": 12.988, "b": 3.924, "c": 9.194, "beta": 122.1}, "sites": [["Ca", "4i", 0.1129, 0, 0.4014], ["Sb", "4i", 0.305, 0, 0.8567], ["O", "4i", 0.3133, 0, 0.648], ["Se", "2a", 0, 0, 0], ["Se", "4i", 0.3758, 0, 0.3034]], "relaxed_in": "r²SCAN", "starting_structure": "a calculated one, made by putting other elements into a structure from the Materials Project or the Crystallography Open Database and relaxing it with the learned potential PET-OMat"}, "ground_state": {"method": "r²SCAN", "program": "dft", "energy_above_hull_meV_per_atom": 4, "magnetic_order": "none"}, "notes_on_the_results": {"notes": ["ε∞ is 11.38 and ε₀ is 169, and 1/ε∞ − 1/ε₀, as a mean over directions, is 0.0835. The longitudinal polar modes that screen most lie between 10 and 46 meV. One mean stands for them only roughly.", "Electrons, at a point near k = (1, 0.33, 0): the conductivity mass is 0.31, and α uses ⟨√m⟩² = 0.39. Summed over the polar modes, α is 1.43, and with a mean phonon of 23 meV the length √(ħ/2mω) is 20.6 Å. The polaron is bound by 33.7 meV, and its mass is 0.43. With the band's anisotropy, the coupling is taken to add to the polaron's mass as α = 1.68 would in a round band. By direction and band, the masses run from about 0.16 to 1.8 or more, so one mass stands for them only roughly.", "Holes, at the zone-boundary point k = (1, 0, 0): the conductivity mass is 0.26, and α uses ⟨√m⟩² = 0.33. Summed over the polar modes, α is 1.29, and with a mean phonon of 23 meV the length √(ħ/2mω) is 22.5 Å. The polaron is bound by 30.4 meV, and its mass is 0.35. With the band's anisotropy, the coupling is taken to add to the polaron's mass as α = 1.55 would in a round band. By direction and band, the masses run from about 0.12 to 1.1 or more, so one mass stands for them only roughly.", "With so narrow a calculated gap, ε∞ and a light band's mass can be far off, and the polarons' values with them.", "The remaining notes are on the crystal's structure and ground state.", "In r²SCAN, a gap as narrow as this crystal's is often half the real one, or less."]}, "run_times": {"this_property": ["r²SCAN DFPT Γ-point phonons, permittivity and Born charges with their ground state (9 atoms, 120 k-points, further k-points of its own for the field's response): 83 s on 16 vCPUs (AMD EPYC).", "r²SCAN DFPT Γ-point phonons with their ground state (9 atoms, 450 k-points): 82 s on 16 vCPUs (AMD EPYC).", "r²SCAN single point with band energies, 2 runs (9 atoms, 120 k-points): 10 s (bands at 197 k-points) and 11 s (bands at 105 k-points) on 16 vCPUs (AMD EPYC).", "r²SCAN single point with band energies (9 atoms, 120 k-points, bands at 1 k-point): 10 s on 4 vCPUs (AMD EPYC).", "Together these used 50 vCPU-minutes."]}}